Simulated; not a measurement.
{"fragment": "Al(CH3)3", "formula": "AlC3H9", "face": "Ni(111)", "about": "Part of a network of reactions for the thermal atomic layer deposition of Ni on itself. The slab was cut from the crystal at rev-vdW-DF2's lattice (a = 3.497 Å), and is 6.1 Å thick, with its lowest 50% of atoms held. It's a magnet in rev-vdW-DF2, with up to 0.7 μB on an atom, and the learned potentials that proposed its structures take no spin. In rev-vdW-DF2's tests of this slab with Cl, CO and an adatom, a finer k-mesh than the energies' moved an energy of adsorption by up to 0.01 eV (0.8%), a wider cell (where the site was the same) by 0.007 eV (0.4%), and more held layers by 0.01 eV (0.6%), where the percentages are of those energies' mean size. r²SCAN+rVV10 makes the clean slab a stronger magnet than rev-vdW-DF2 does (0.81 μB an atom against 0.65), and can stand apart on it: counted from CH₄ and H₂, it puts a C atom 0.48 eV higher, against at most 0.13 on the pure metals without spin.", "method": "Plane-wave PAW DFT. rev-vdW-DF2 made the structures and vibrations, from starts that learned potentials proposed, and r²SCAN+rVV10, optB88-vdW and RPBE are single points on those structures. optB88-vdW is close kin to rev-vdW-DF2, so their agreement shows little, and RPBE has no dispersion, so it binds large fragments too weakly. A star marks what is adsorbed. Each fragment is alone in its cell on a clean face, where a film that grows is crowded and rough. Energies are electronic, with no zero-point energy unless they say so. The slab is Ni64, with its lowest 32 atoms held, in a cell of 0.85 nm² by 25 Å, with a dipole correction. Its k-mesh is 2×2 shifted for structures and 3×3 shifted for energies, which are extrapolated from a Gaussian smearing of 0.2 eV. Each energy had a search for lower electronic states. rev-vdW-DF2's also tested for a magnet, and the other methods have spin only where it found one. Free molecules and solids were relaxed in rev-vdW-DF2 too, in cells and meshes of their own, and each method has one cutoff for them and the slab. Atoms count as bonded within 1.22 times the sum of their covalent radii plus 0.1 Å, and hollows of different stacking aren't told apart. Wavenumbers are with the slab held still, so by the reduced mass the stretch of a bond to one of its atoms is too low, by up to about half where that atom is much the lighter.", "search": "The learned potential PET-MAD relaxed 112 starts, which were made by bringing the free molecule down onto the face, and as that could put its centre on the slab, 48 more that were docked. It then tried 64 changes to the lowest. Another learned potential relaxed 144 more starts. DFT relaxed 5 of the proposed structures.", "known_errors": ["Against 9 binding energies of H, O and small molecules on Ru, Rh and Ir, derived from measurements, the mean absolute error was 0.33 eV (29% of the mean size) in rev-vdW-DF2, 0.49 (43%) in r²SCAN+rVV10, 0.33 (29%) in optB88-vdW and 0.29 (25%) in RPBE. In rev-vdW-DF2, all of them were too strong. RPBE's error is mostly that of NH₃ and two alkanes, which it binds too weakly or not at all. In rev-vdW-DF2, 7 differences between them of over 0.2 eV (0.61 on average) were 25% off, and 100% had the right sign. So rev-vdW-DF2 missed our pass mark (0.2 eV and 25%, with differences under 50% off and 85% right in sign). Trends between faces are barely tested. No measured case had a halogen, a precursor or a large ligand, or was on Mo or a compound.", "In all 26 whole reactions that were checked against tabulated enthalpies (of metal halides, carbonyls and RuO₄), all four methods put the way from the gaseous precursor to the film too far uphill, by a mean 1.6 to 1.9 eV a molecule (47% to 57% of the mean size). Their spread doesn't show this error, and how it's shared among the steps is unknown.", "A random 75 early fragments were searched again, about three times as hard and from another seed. In rev-vdW-DF2 that found a state over 0.1 eV lower (3% of a mean formation energy) in 6 of them, by at most 0.8 eV. The larger ones among them had had about 50 to 65 starts on PET-MAD, where later ones have 112."], "first_starts_that_became_something_else_on_PET-MAD": {"Al(CH3)* + 2 CH3*": 85, "Al(CH3)2* + CH3*": 16}, "adsorption_energy_eV": {"reaction": "Al(CH3)3(g) → Al(CH3)3*", "rev-vdW-DF2": -1.5, "r²SCAN+rVV10": -1.72, "optB88-vdW": -1.45, "RPBE": -0.16, "range": "1.56 eV, 129% of their mean size (0.27 eV without RPBE)", "signs": "agree"}, "formation_energy_eV": {"reaction": "Al(solid) + 3 CH4(g) → Al(CH3)3* + 1.5 H2(g)", "rev-vdW-DF2": 0.51, "r²SCAN+rVV10": 0.46, "optB88-vdW": 0.37, "RPBE": 1.95, "range": "1.58 eV, 192% of their mean size (0.14 eV without RPBE)", "signs": "agree"}, "desorption": {"about": "Whole, by detailed balance with an ideal gas, assuming that every collision sticks with no barrier, on 15 sites a nm². It may react sooner. The adsorbate's atoms vibrate harmonically on a rigid slab, with imaginary modes and those under 50 cm⁻¹ raised to that, which understates the entropy of what is loosely bound.", "°C": [200, 300, 400], "rev-vdW-DF2_zero_point_change_on_adsorbing_eV": 0.01, "free_energy_of_adsorption_at_10_Pa_eV": {"rev-vdW-DF2": [-0.16, 0.12, 0.38], "r²SCAN+rVV10": [-0.38, -0.11, 0.16], "optB88-vdW": [-0.11, 0.16, 0.43]}, "log10_rate_constant_per_s": {"rev-vdW-DF2": [2.3, 4.9, 6.8], "r²SCAN+rVV10": [-0.1, 3.0, 5.1], "optB88-vdW": [2.8, 5.4, 7.1], "range": [2.9, 2.4, 2.0]}, "unbound_at_this_structure_or_too_weakly_bound_for_a_rate_in": ["RPBE"]}, "in_rev-vdW-DF2": {"bonded": "Al to 3 Ni; C to 1 Ni (×2)", "bonds_to_the_slab_Å": {"Al1–Ni(s)": [2.37, 2.38, 2.38], "C6–Ni(s)": [2.08], "C10–Ni(s)": [2.07]}, "own_bonds_Å": {"Al1–C2": 1.96, "Al1–C6": 2.22, "Al1–C10": 2.23}, "bader_charge_e": 0.51, "bader_charges_e": {"Al1": 2.15, "C2": -0.7, "C6": -0.5, "C10": -0.49}, "work_function_eV": {"clean": 5.33, "with_it": 4.52}, "d_band_centre_of_the_bonded_atoms_when_clean_eV": -1.46, "moment_of_the_cell_μB": {"clean": 41.45, "with_it": 40.42}, "largest_move_of_a_slab_atom_Å": 0.22, "wavenumbers_cm-1": "57 74 76 98 109 113 145 172 208 212 214 295 391 395 554 574 630 647 668 671 684 1175 1194 1213 1348 1361 1372 1391 1394 1408 2815 2827 2847 2859 2930 2985 2985 3004 3012", "structure_Å": "Al1 0.00 0.00 1.97; C2 0.00 1.11 3.59; H3 -0.90 1.73 3.63; H4 0.05 0.51 4.52; H5 0.87 1.79 3.58; C6 1.74 -1.35 2.20; H7 2.53 -0.69 2.60; H8 2.19 -2.36 2.08; H9 1.04 -1.56 3.04; C10 -1.76 -1.35 2.20; H11 -2.16 -2.38 2.10; H12 -1.06 -1.49 3.06; H13 -2.57 -0.70 2.56; Ni(s) 1.29 -0.97 0.21; Ni(s) -0.01 1.25 -0.05; Ni(s) -1.29 -0.96 0.22"}, "doubts": ["Some of these results are doubtful; see the notes after them."], "notes_on_the_results": {"doubts": ["In DFT 2 of its 5 starts didn't stay whole, and the lowest of those became Al(CH3)* + 2 CH3*, so this minimum may be a high and short-lived one, whose energy is no guide to how strongly the face binds it."]}, "run_times": ["a search for a fragment's poses with the learned potential PET-MAD (77 atoms): 1,090 s on 16 vCPUs (AMD EPYC).", "relaxations with a learned potential, and not DFT (77 atoms): 52 s on one shared H100.", "rev-vdW-DF2 relaxation of a slab, 6 runs (64 to 77 atoms): 78 to 972 s each on 16 vCPUs (AMD EPYC, Intel Xeon).", "rev-vdW-DF2 single point on a slab, with a search for lower electronic states, 3 runs (64 to 77 atoms): 123 to 519 s each on 16 vCPUs (AMD EPYC, Intel Xeon).", "r²SCAN+rVV10 single point on a slab, with a search for lower electronic states, 2 runs (64 to 77 atoms): 492 to 859 s each on 16 vCPUs (AMD EPYC).", "optB88-vdW single point on a slab, with a search for lower electronic states, 2 runs (64 to 77 atoms): 315 to 463 s each on 16 vCPUs (Intel Xeon).", "RPBE single point on a slab, with a search for lower electronic states, 2 runs (64 to 77 atoms): 134 to 187 s each on 16 vCPUs (AMD EPYC, Intel Xeon).", "rev-vdW-DF2 force constants of an adsorbate by finite differences in the DFT code, 3 runs (77 atoms): 479 to 1,031 s each on 16 vCPUs (AMD EPYC, Intel Xeon)."]}